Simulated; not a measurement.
{"material": "amorphous B₆₂La₂₄Si₇Ti₇ oxide", "nominal_atomic_percent": {"B": 24.12, "La": 9.34, "O": 61.09, "Si": 2.72, "Ti": 2.72}, "how_its_cells_were_made": "The learned potential PET-MAD-S 1.6 cooled 6 melts of about 102 atoms (starting temperature 3100 to 3700 K) at 84 to 100 K/ps, with its pressure corrected to DFT's, to 45% of their starting temperature, and then to 300 K in a few ps. VASP, in r²SCAN+rVV10 without spin, then relaxed each glass's atoms and volume at 0 K. Springs kept the hot anions from pairing. So fast a quench leaves more disorder than a real glass has, and the composition may really crystallise or unmix.", "caution": "Some of these results are doubtful; see the notes after them.", "cells": 6, "density": {"method": "The volume that VASP's r²SCAN+rVV10 gave after the learned potential's quench.", "known_error": "It was 4% from the measured density (root mean square) in 45 oxide glasses and dense films.", "g_per_cm3": 3.66}, "thermal_conductivity": {"method": "Calculated by the harmonic theory of Allen and Feldman, in r²SCAN+rVV10 without spin, by our plane-wave PAW DFT code. That relaxed each cell's atoms again at its volume, to 0.003 eV/Å, and found its force constants by perturbation theory, at 500 eV and Γ. They were interpolated to 4×4×4 wavevectors, with the long-ranged forces of the Born charges. A mode's diffusivity sums its couplings to the others by the heat flux, and we gave that sum's delta function a Gaussian's standard deviation of 1.5 meV, which is four spacings of the lower half of the modes. The modes have Bose–Einstein statistics, and the structure is frozen at every temperature. Anharmonicity, the long free paths of sound waves, any electrons' heat and a film's interfaces are left out.", "known_error": "It usually reads low, and it failed its check on films. For about 55 bulk oxide glasses at room temperature, it gave a median 0.8 of the measured value, and 0.65 to 1.1 for eight in ten. About a quarter of those were measured as diffusivities, which we multiplied by our own heat capacities. For 19 oxide and nitride films the median was 0.8 too, but that range was 0.5 to 1.6, and it predicted the changes between one laboratory's films no better than assuming none. In–Zn and In–Ga–Zn oxides read 0.45 to 0.75, and no oxide of Hf or Zr could be checked. Other temperatures are nearly unchecked, and the cold values can be much lower still, as Si₃N₄'s was at 100 K.", "numerical_tests": "In tests on three to fourteen oxide cells each, other k-points, a higher cutoff or HSE06 moved the value at 300 K by under 2%. Twice the atoms moved Al₂O₃'s by 2%, and SiO₂'s by −1 ± 8%. VASP's force constants, with our own sum, agreed within 3% in two cells.", "cautions": ["Some of these results are doubtful; see the notes after them."], "at_300_k_w_per_m_k": 0.558, "its_standard_error_over_the_cells": 0.01, "by_cell_at_300_k_w_per_m_k": {"1": 0.503, "2": 0.587, "3": 0.577, "4": 0.585, "5": 0.549, "6": 0.545}, "thermal_diffusivity_at_300_k_mm2_per_s": 0.279, "by_temperature_w_per_m_k": {"100 K": 0.329, "150 K": 0.42, "200 K": 0.48, "250 K": 0.524, "300 K": 0.558, "400 K": 0.607, "500 K": 0.642, "600 K": 0.667}, "notes_on_the_results": {"cautions": ["In cells 1, 3 and 4, some interpolated modes away from Γ are imaginary, and are left out."]}}, "minimum_thermal_conductivity": {"method": "Cahill and Pohl's formula, for comparison, with the speeds of sound from Voigt's averages of VASP's r²SCAN+rVV10 elastic constants. For those a learned potential proposed how the ions follow a strain.", "known_error": "For about 75 oxides and nitrides, the value at 300 K was a median 1.0 times the measured one, and 0.7 to 1.6 for eight in ten. Such cells' Young's moduli average about a fifth under the measured ones, so the speeds are probably a tenth low.", "longitudinal_and_transverse_speeds_km_per_s": [4.78, 2.52], "at_300_k_w_per_m_k": 0.92, "at_high_temperature_w_per_m_k": 1.0}, "thermodynamics": {"method": "Our harmonic sums over the same r²SCAN+rVV10 modes of our DFT code, at constant volume.", "known_error": "They weren't checked against measurements. They leave out anharmonicity, expansion, the glass transition and the configurational entropy.", "heat_capacity_j_per_g_k": {"100 K": 0.232, "150 K": 0.334, "200 K": 0.418, "250 K": 0.488, "300 K": 0.547, "400 K": 0.639, "500 K": 0.705, "600 K": 0.751}, "vibrational_entropy_at_300_k_j_per_k_and_mole_of_atoms": 16.2, "zero_point_energy_mev_per_atom": 105.0}, "vibrations": {"method": "Our sums over the same harmonic r²SCAN+rVV10 modes and Allen–Feldman diffusivities of our DFT code, with the cells pooled. A participation ratio is 1 where all atoms share a mode's energy equally.", "known_error": "They weren't checked against measurements. In four cells of various glasses, VASP's wavenumbers agreed within about 5 cm⁻¹ (root mean square). So small a cell describes the lowest band poorly, and overstates a localised mode's participation ratio.", "columns": ["per cent of the modes", "their mean diffusivity in mm²/s", "per cent of the conductivity at 300 K", "their mean participation ratio at Γ", "per cent of the infrared intensity at Γ, by the Born charges of every cell"], "by_wavenumber_per_cm": {"0 to 100": [8.6, 0.552, 28.1, 0.21, 0.6], "100 to 200": [15.4, 0.351, 31.0, 0.34, 3.7], "200 to 300": [12.5, 0.254, 16.9, 0.34, 4.6], "300 to 400": [8.4, 0.223, 8.9, 0.28, 3.4], "400 to 500": [7.5, 0.174, 5.4, 0.27, 3.8], "500 to 600": [6.9, 0.139, 3.3, 0.28, 3.5], "600 to 700": [8.3, 0.109, 2.5, 0.22, 5.3], "700 to 800": [6.1, 0.11, 1.5, 0.18, 5.3], "800 to 900": [3.9, 0.088, 0.6, 0.17, 5.1], "900 to 1000": [4.0, 0.082, 0.4, 0.14, 5.8], "1000 to 1100": [3.7, 0.098, 0.4, 0.12, 8.9], "1100 to 1200": [3.0, 0.123, 0.3, 0.09, 9.2], "1200 to 1300": [3.5, 0.14, 0.3, 0.1, 12.8], "1300 to 1400": [4.3, 0.18, 0.3, 0.1, 16.6], "1400 to 1500": [2.9, 0.275, 0.2, 0.09, 8.0], "1500 to 1600": [0.8, 0.124, 0.0, 0.04, 2.8], "1900 to 2000": [0.1, 0.04, 0.0, 0.02, 0.3], "2000 to 2100": [0.1, 0.023, 0.0, 0.02, 0.3]}}, "dielectric_response": {"method": "Perturbation theory in r²SCAN+rVV10 by our DFT code, on a shifted 2×2×2 mesh, with the ions' part from the harmonic modes at Γ. One soft mode can dominate that part in a cell, so these are medians over every cell.", "known_error": "These weren't themselves checked against measurements. In 356 oxide cells both constants were a median 2% above those of a method in VASP, whose static constant erred by about 25% against measured oxides. That one was 1.6 to 1.8 times too high for five of nine films with much La or Zr, and only 0.4 to 0.6 of the four highest measured constants, those of Nb₂O₅, SrTa₂O₆, LaLuO₃ and a bismuth borate.", "electronic_dielectric_constant": 3.03, "static_dielectric_constant": 10.5, "mean_born_charges_e": {"B": 2.29, "La": 4.07, "O": -1.87, "Si": 3.34, "Ti": 4.02}}, "notes_on_the_results": {"caution": ["In these cells, as last relaxed in r²SCAN+rVV10 by our DFT code, boron has only two neighbours within 2 Å at 2 of 147 sites. The learned potential's fast quench often leaves such atoms, which a real glass needn't have. In r²SCAN+rVV10, cells with them typically have a harmonic mode at 1,800 to 2,100 cm⁻¹, which cells without them lack."]}, "run_times": ["r²SCAN+rVV10 relaxation, perturbation theory with a field and Allen–Feldman sums in our DFT code, 6 runs (100 to 103 atoms): 367 to 522 s each on 16 vCPUs (AMD EPYC)."]}